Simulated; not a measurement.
{"formula": "Ba3NiNb2O9", "space_group": "P-3m1", "property": "vacancy", "of": {"defect": "O vacancy", "site": ["O", "6i", 0.1713, 0.8287, 0.6741], "charge": 0}, "method": {"name": "r²SCAN+U (U = 2.4 eV on Ni) supercell, relaxed in a fixed cell", "program": "dft", "known_error": ""}, "notes": ["It is in an antiferromagnetic supercell of 120 atoms that repeats every 12.2 Å.", "With a U, the energy of elemental O has a shift that is fitted to measured formation enthalpies.", "In the compound the chemical potential of O is at most its element's, and wherever it is lower, the vacancy costs less by as much.", "Only the neutral defect was calculated, though in a crystal with a gap a charged one may cost less.", "An element's sites are numbered in the order in which the structure lists them.", "The remaining notes are on the crystal's structure and ground state.", "In our tests on oxides of divalent Mn or Ni, the gap in r²SCAN with a U was mostly too narrow, by up to 1.8 eV.", "r²SCAN+U can choose the wrong magnetic order, or give one to a crystal that really has none."], "values": {"formation_energy_with_its_atom_put_in_its_element_eV": 6.06, "element_as": "O₂'s fitted energy", "change_of_net_moment_muB": 0.0}, "structure": {"cell": {"a": 5.767, "c": 7.084}, "sites": [["Ba", "1a", 0, 0, 0], ["Ba", "2d", "1/3", "2/3", 0.3357], ["Ni", "1b", 0, 0, 0.5], ["Nb", "2d", "1/3", "2/3", 0.8214], ["O", "3e", 0.5, 0, 0], ["O", "6i", 0.1713, 0.8287, 0.6741]], "relaxed_in": "r²SCAN+U (U = 2.4 eV on Ni)", "starting_structure": "a calculated one from the Open Quantum Materials Database"}, "ground_state": {"method": "r²SCAN+U", "program": "dft", "energy_above_hull_meV_per_atom": 0, "magnetic_order": "antiferromagnetic"}, "notes_on_the_results": {"notes": ["Of the sites that DFT relaxed, the cheapest is O2.", "Relaxing moves the nearest atoms: 1 Nb by 0.15 Å outwards; 1 Ni by 0.08 Å inwards.", "The crystal's gap in r²SCAN+U is 3.35 eV, and the vacancy leaves 2.0 electrons in it, about 0.5 eV above the valence band, and 1.0 electrons in it, about 2.3 eV above the valence band, and 1.0 electrons in it, about 2.7 eV above the valence band. Further filled levels lie up to about 0.3 eV above the valence band.", "Taken as a simple anion's, the vacancy frees two electrons. A U can hold them on single atoms, so relaxations were started with them on chosen atoms, and with none chosen. In the lowest, they go partly to 1 Ni at 2.1 Å from the empty site. The moment within that atom's sphere is 1.3 μB, against 1.7 in the crystal. Of the three starts, one ended in that state. The start on 2 Ni at 4.5 Å ended with them partly on 1 Ni at 2.1 Å, 0.10 eV higher, and with a net moment of 2.0 μB in the cell against the lowest's 0.0. The start with none chosen ended with them partly on 1 Ni at 2.1 Å, 0.10 eV higher, and with a net moment of 2.0 μB in the cell against the lowest's 0.0. Other placements may be lower.", "A learned potential (PET-OMat) gave DFT its first guesses, and found no other low minimum by pushing the atoms around this vacancy. Also relaxed: another O2, at the same energy (its largest move is O's 0.16 Å and its highest filled level lies about 2.8 eV above the valence band); O1, 0.56 eV higher (its largest move is O's 0.07 Å and its highest filled level lies about 2.8 eV above the valence band); another O1, 0.58 eV higher (its largest move is O's 0.07 Å and its highest filled level lies about 2.9 eV above the valence band)."]}, "run_times": {"this_property": ["The learned potential PET-OMat, relaxations of a supercell with a vacancy (119 atoms, 4 defect positions): 62 s on 16 vCPUs (Intel Xeon).", "r²SCAN+U relaxation in a fixed cell, 11 runs (4 k-points, spin-polarised): from 1.8 min (120 atoms, 5 steps) to 4.1 min (119 atoms, 7 steps) on 16 vCPUs (AMD EPYC), summing to 38 min.", "r²SCAN+U single point (30 atoms, 16 k-points, spin-polarised): 26 s on 4 vCPUs (AMD EPYC).", "r²SCAN+U single point, 3 runs (spin-polarised): from 18 s (30 atoms, 48 k-points) to 3.2 min (119 atoms, 12 k-points) on 16 vCPUs (AMD EPYC), summing to 6.0 min.", "Together these used 12 vCPU-hours.", "Its runs, timed or not, include those on the perfect crystal, but not any shared ones behind its element's energy."]}}